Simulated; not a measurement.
{"property": "capture of carriers at a defect's level", "host": "β-Ga₂O₃", "formula": "Ga2O3", "space_group": "C2/m", "defect": "Al on a site of Ga next to Li on a site of Ga", "symbol": "Al_Ga–Li_Ga", "level": "(-1/-2)", "lies_on": "site 2 of Ga's 2 kinds (6 O at a mean 2.00 Å in the crystal) and site 2 of Ga's 2 kinds (6 O at a mean 2.00 Å in the crystal)", "method": "Every value is calculated by DFT, and not measured, in our plane-wave PAW DFT code. Each is under its method's name: the screened hybrid HSE06; DD-r²SCAN, which is r²SCAN with a share of 1/ε∞ = 0.265 of unscreened exact exchange; the middle-range hybrid HISS; or plain r²SCAN, whose gap is too narrow. The cell has 170 sites, on r²SCAN's lattice, with one mean-value k-point and smooth cutoffs centred on 510 eV (HSE06 and HISS) and 540 eV (DD-r²SCAN and r²SCAN). Each charge's start came from a search of many sites, shapes and spins in r²SCAN and HSE06, on an earlier build. HSE06 relaxed those starts. To find two states that a downhill path joins, one charge's structure is then given the other charge and relaxed. Each method relaxed both states at those spins, and followed each along the line through the minima, with closed shells kept unpolarised. Lower electronic states were searched for at both minima's structures, and not at the other points. The points take a looser SCF tolerance than the default, which moved a test's energy by under 0.2 meV. Where the carrier leaves its orbital on the defect, the difference of the two curves is extended as a straight line. Levels have Kumagai and Oba's correction (Phys. Rev. B 89, 195205), and count from that method's own band edges. The ions beyond the cell are added, as a second vibration that a point charge displaces, to the relaxation energies, Huang–Rhys factors, light, barriers and cross-sections. Cross-sections follow Alkauskas, Yan and Van de Walle (Phys. Rev. B 90, 075202), on each method's anharmonic curves. All take HSE06's electron–phonon coupling with the bands within 26 meV of the edge, uncorrected for the cell's charge, and a point charge's Sommerfeld factor at HSE06's harmonic mean mass. That analysis is by our own code. There is no spin–orbit coupling, dispersion term, vibrational entropy or narrowing of the gap by vibrations.", "lab_check": {"result": "This kind missed most of the marks that were set before it was compared with measurements. Only its levels passed. The figures are HSE06's, mostly for Si, Ge and GaN, and no gate oxide or silicon nitride was checked.", "levels": "Passed in HSE06 and DD-r²SCAN, and missed in the other two. 55 of 57 were found, and missed by 0.13 eV on average (10% of the gap), and by up to 0.67. DD-r²SCAN's missed by 0.13, HISS's by 0.18 and r²SCAN's by 0.28. Differences within a host missed by 0.14 eV, which is 90% of their mean size, though those over 0.2 eV had the right sign in 93% of pairs. The only three in oxides (Ga₂O₃ and ZnO) were all about 0.4 eV too shallow (34 to 71% of their depth). HSE06's gaps of GaN and AlN are 8% too narrow, and the other hybrids' 5 to 16% too wide. Oxides' gaps may be further off.", "relaxation_energies": "Missed. 20 were too large by 0.17 eV on average (53% of the measured mean), as an offset and not a factor, and the other hybrids' were larger still. In GaN about 0.07 eV of that comes from how the measured ones are defined. Changes within a host were good to 28%, and those over 0.1 eV had the right sign in 96% of pairs. Ten phonon energies were 37% too low, largely as they leave out the ions beyond the cell.", "light": "Missed. All 16 energies were too low, by 0.45 eV on average (17%; DD-r²SCAN's missed by 12% and HISS's by 11%) and by up to 1.3 in ZnO, though changes over 0.2 eV within a host all had the right sign. Ten widths in GaN were within 11% on average, but their order was unreliable.", "cross_sections": "Missed badly. 30 of 44 got a value. The 16 that release under three times their relaxation energy were off by a median factor of 10, and by up to 10⁵. The other 14 were off by a median factor of about 6,000, and by up to 10¹⁰ or more, nearly all too low, as were all 7 at attractive centres.", "barriers": "Missed. The cross-sections' own had a value for only 11, which missed by 0.02 eV on average, or as much as their size. Of the 16 classical barriers on the curves, 8 were under 0.1 eV, and the rest were 0.12 to 2.3 eV. So a high barrier or a small cross-section here doesn't show that the real capture is slow."}, "known_error": "A random sample, of 69 levels of 25 defects, was repeated in HSE06 in a cell about twice as large, at one k-point. In gaps over 2 eV the levels moved by 0.3% of the gap on average, the relaxation energies by 1.5% of their mean and the barriers by 5% of theirs. In narrower gaps those were 1.3%, 7% and 27%, the last mostly in a few cases. Cross-sections typically moved under twofold, but at worst by over 10⁵ (in Ge). By the later, fuller set of those repeats, about one in nine distances between the minima, and one in seven Huang–Rhys factors, moved by 10% or more. Searching 26 crossings in all coordinates changed their barriers by about 20% of their mean, and lowered 5 by over 0.1 eV. In a small cell, VASP's HSE06 repeated 172 sums of the two relaxation energies to 0.3% of their mean in the wider gaps, and to 0.5% in the narrower. In one more it ended in another electronic state, and was 55% higher. A barrier that rests on an extended curve is rough. Searching 61 defects again, with three times the random moves, found a lower state at 7 of their 183 stable charges (4%).", "definitions": "Q is the mass-weighted distance along the straight line from the higher charge's minimum (x = 0) to the lower's (x = 1). A charge's relaxation energy is its energy at the other's structure above its own minimum. Its phonon energy is from the cell's curvature along Q about that minimum, and its Huang–Rhys factor counts the phonons in its relaxation. A barrier on the curves is the least classical energy at which the two states meet, with the carrier at its band's edge. Tunnelling or a crossing off the line can make a real activation energy far lower, and a repulsive centre's field adds to it. Marcus's is (released − λ)²/4λ, for the mean relaxation energy λ, where the two are within twofold. A capture is inverted if it releases more than the final charge's relaxation energy. Light's energies are vertical ones, between the level and that band's edge. They're given where they lie in the gap and both charges keep the carrier on the defect, and don't show that it glows. A width is at half height, for a Gaussian. It takes one vibration along the line for all those in the cell, and so is narrower than they would give wherever soft and stiff ones both take part. A cross-section is for direct capture by many phonons alone, into one final structure, and is the coefficient over √(3kT/m), with the density-of-states mass. It leaves out capture through excited or hydrogen-like states, other vibrations, Auger capture and light, so a real one can be far larger. The carrier is taken to be in its band, though many oxides trap holes by themselves. A host's atom between the sites, with an empty site beside it, has sometimes just swung aside by about 1 Å, with its bonds whole. A small v is a vacancy.", "notes_with_values_in_HSE06_unless_they_name_another_method": ["In this host HSE06 traps a hole with no defect, about 0.24 eV from its band's edge. So a defect binds one only by as much as its level is deeper than that.", "Some of these results are doubtful; see the notes after them."], "band_gap_eV": {"HSE06": 4.21, "DD-r²SCAN": 5.54, "HISS": 5.39, "r²SCAN": 3.02}, "level_above_valence_band_eV": {"HSE06": 1.37, "DD-r²SCAN": 2.13, "HISS": 1.93, "r²SCAN": 0.81}, "distance_between_the_minima_u½Å": {"HSE06": 2.09, "DD-r²SCAN": 2.25, "HISS": 2.3, "r²SCAN": 1.24}, "longest_move_of_an_atom_Å": {"HSE06": 0.22, "DD-r²SCAN": 0.19, "HISS": 0.18, "r²SCAN": 0.09}, "part_of_each_relaxation_energy_from_ions_beyond_the_cell_eV": 0.3, "states": [{"charge": -1, "net_spin_μB": 1, "structure_in_HSE06": "One Al lies on a 6-fold site of Ga, with 6 O at 1.81 to 2.09 Å. One Li lies on a 6-fold site of Ga, with 6 O at 1.99 to 2.30 Å. Those two atoms are 2.97 Å apart.", "relaxation_energy_eV": {"HSE06": 0.8, "DD-r²SCAN": 1.11, "HISS": 1.24, "r²SCAN": 0.5}, "phonon_energy_meV": {"HSE06": 37, "DD-r²SCAN": 38, "HISS": 38, "r²SCAN": 35}, "Huang_Rhys_factor": {"HSE06": 17.0, "DD-r²SCAN": 25.0, "HISS": 28.0, "r²SCAN": 9.5}}, {"charge": -2, "net_spin_μB": 0, "structure_in_HSE06": "One Al lies on a 6-fold site of Ga, with 6 O at 1.80 to 2.10 Å. One Li lies on a 6-fold site of Ga, with 6 O at 1.97 to 2.32 Å. Those two atoms are 2.97 Å apart.", "relaxation_energy_eV": {"HSE06": 1.24, "DD-r²SCAN": 1.36, "HISS": 1.41, "r²SCAN": 0.6}, "phonon_energy_meV": {"HSE06": 43, "DD-r²SCAN": 44, "HISS": 44, "r²SCAN": 41}, "Huang_Rhys_factor": {"HSE06": 26.0, "DD-r²SCAN": 28.0, "HISS": 29.0, "r²SCAN": 11.0}}], "electron_capture": {"reaction": "Al_Ga–Li_Ga(-1) + e⁻ → Al_Ga–Li_Ga(-2)", "centre": "repulsive", "energy_released_eV": {"HSE06": 2.84, "DD-r²SCAN": 3.41, "HISS": 3.46, "r²SCAN": 2.21}, "Marcus's_barrier_eV": {"HSE06": 0.81, "DD-r²SCAN": 0.96, "HISS": 0.86, "r²SCAN": 1.25}, "emitted_light_eV": {"HSE06": 1.6, "DD-r²SCAN": 2.05, "HISS": 2.05, "r²SCAN": 1.61}, "its_width_at_0_K_eV": {"HSE06": 0.62, "DD-r²SCAN": 0.62, "HISS": 0.63, "r²SCAN": 0.46}, "absorbed_light_that_frees_the_carrier_eV": {"HSE06": 3.64, "DD-r²SCAN": 4.52, "HISS": 4.7, "r²SCAN": 2.7}, "direct_multiphonon_cross_section_at_300_K_cm²": {"HSE06": 1.1e-22, "DD-r²SCAN": "under 1e-24", "HISS": "under 1e-24", "r²SCAN": "under 1e-24"}, "in_HSE06": {"coupling_eV_per_u½Å": 0.0041, "coupling_taken_at": "Al_Ga–Li_Ga(-2)", "Sommerfeld_factor_at_300_K": 0.029, "coefficient_at_300_K_cm³_per_s": 2.5e-15, "cross_section_cm²": {"150 K": 4.5e-24, "450 K": 1.3e-21}, "its_activation_energy_near_300_K_eV": 0.15}}, "hole_capture": {"reaction": "Al_Ga–Li_Ga(-2) + h⁺ → Al_Ga–Li_Ga(-1)", "centre": "attractive", "energy_released_eV": {"HSE06": 1.37, "DD-r²SCAN": 2.13, "HISS": 1.93, "r²SCAN": 0.81}, "barrier_rests_on_an_extended_curve_in": "DD-r²SCAN, HISS and r²SCAN", "barrier_on_the_curves_eV": {"HSE06": "not found, as the level stops moving", "r²SCAN": 0.06}, "Marcus's_barrier_eV": {"HSE06": 0.03, "DD-r²SCAN": 0.16, "HISS": 0.07, "r²SCAN": 0.03}, "emitted_light_eV": {"HSE06": 0.57, "DD-r²SCAN": 1.02, "HISS": 0.69, "r²SCAN": 0.32}, "its_width_at_0_K_eV": {"HSE06": 0.4, "HISS": 0.53}, "absorbed_light_that_frees_the_carrier_eV": {"HSE06": 2.61, "DD-r²SCAN": 3.49, "HISS": 3.34, "r²SCAN": 1.42}, "doubts_on_the_cross_section": "An attractive centre often captures much faster through its hydrogen-like states. A value over 1.1e-14 cm² passes what s-wave scattering allows at 300 K, so it only shows that the capture is very fast.", "direct_multiphonon_cross_section_at_300_K_cm²": {"DD-r²SCAN": 5.8e-16, "HISS": 5e-15, "r²SCAN": 1.3e-14}, "its_range_among_the_hybrids_in_decades": 0.9, "in_HSE06": {"coupling_eV_per_u½Å": 0.0089, "coupling_taken_at": "Al_Ga–Li_Ga(-1)", "Sommerfeld_factor_at_300_K": 56.0}}, "agreement_between_methods": {"the_level_lies": {"in the gap's lower half": "HSE06, DD-r²SCAN, HISS and r²SCAN"}, "the_lower_barrier_on_the_curves_is": {"the hole's": "DD-r²SCAN, HISS and r²SCAN"}, "the_electron's_capture_is": {"inverted": "HSE06, DD-r²SCAN, HISS and r²SCAN"}, "the_hole's_capture_is": {"inverted": "HSE06, DD-r²SCAN, HISS and r²SCAN"}, "range_of_λ_among_the_hybrids_as_percent_of_its_mean": 25}, "atoms_in_HSE06": {"orbital_that_takes_the_carrier": "By Löwdin's projections at x = 0.5 and one k-point, which can make like atoms differ, it has 60% on O9 (mostly p), 12% on O11 (mostly p), 7% on O1 (mostly p) and 5% on O6 (mostly p), and 3% on the half of the atoms that is furthest from the defect.", "bonds_and_near_distances_that_change_most_Å_from_-1_to_-2": ["O9–O11 2.50 → 2.83", "O9–Li1 2.139 → 1.975", "O7–Li1 1.993 → 2.115", "Ga2–O9 1.898 → 1.784", "Ga1–O9 1.897 → 1.784", "Ga3–O11 1.980 → 1.934", "Ga1–O12 1.853 → 1.898"], "columns": "atom | place at x = 0, in Å from the defect's middle | move to x = 1, in Å | moments at x = 0 and 1, in μB | Bader charges likewise", "nearest_atoms": ["Al1 | -0.08 -1.48 0.04 | -0.01 0.01 0.00 | 0.00 0.00 | 2.59 2.59", "Li1 | 0.08 1.48 -0.04 | -0.14 0.01 -0.03 | 0.00 0.00 | 0.90 0.90", "O1 | 0.28 -0.16 -1.13 | 0.06 -0.02 -0.01 | 0.02 0.00 | -1.48 -1.49", "O2 | -0.23 -0.20 1.45 | -0.01 -0.01 0.01 | 0.00 0.00 | -1.44 -1.44", "O3 | -1.97 -1.54 -0.28 | 0.01 0.01 -0.01 | 0.00 0.00 | -1.42 -1.43", "O4 | 0.21 -3.01 -1.09 | 0.00 0.00 0.00 | 0.00 0.00 | -1.43 -1.44", "O5 | 1.78 -1.57 0.69 | 0.00 -0.01 0.01 | 0.00 0.00 | -1.43 -1.43", "O6 | 0.32 3.10 -1.17 | 0.06 0.03 -0.02 | 0.02 0.00 | -1.35 -1.36", "O7 | 1.88 1.51 0.80 | -0.03 0.00 0.01 | 0.00 0.00 | -1.36 -1.36", "O8 | -0.27 -3.04 1.42 | 0.00 -0.01 0.01 | 0.00 0.00 | -1.41 -1.41", "O9 | -2.05 1.52 -0.21 | 0.03 0.00 -0.11 | 0.72 0.00 | -0.84 -1.34", "O10 | -0.23 3.18 1.48 | -0.01 0.01 0.01 | 0.00 0.00 | -1.35 -1.35", "Ga1 | -3.01 -0.08 -0.59 | 0.07 0.09 0.00 | 0.01 0.00 | 1.97 1.96", "O11 | -2.53 1.51 2.24 | -0.04 0.00 0.22 | 0.15 0.00 | -1.26 -1.34", "Ga2 | -3.04 3.09 -0.60 | 0.07 -0.09 0.00 | 0.01 0.00 | 1.97 1.96", "O12 | -4.34 -0.01 0.70 | 0.01 -0.01 0.00 | 0.00 0.00 | -1.35 -1.35", "Ga3 | -4.50 1.51 2.10 | 0.03 0.00 0.00 | 0.00 0.00 | 2.04 2.04"]}, "curves_in_HSE06": {"columns": "x | Q in u½Å | the cell's energy in eV above its own minimum, of Al_Ga–Li_Ga(-1) | of Al_Ga–Li_Ga(-2). Brackets mark a point that the curve leaves out, as one charge's electrons are changing their state there or before it, and a dash one that wasn't obtained.", "points": ["-1.76 | -3.69 | 2.621 | (6.881)", "-1.32 | -2.76 | 1.414 | 5.015", "-0.88 | -1.84 | 0.612 | 3.330", "-0.45 | -0.95 | 0.156 | 1.989", "0.00 | 0.00 | 0.000 | 0.948", "0.25 | 0.52 | 0.044 | 0.535", "0.50 | 1.04 | 0.164 | 0.239", "0.75 | 1.57 | 0.331 | 0.060", "1.00 | 2.09 | 0.505 | 0.000", "1.38 | 2.89 | 0.804 | 0.144", "1.78 | 3.71 | (1.331) | 0.607", "2.17 | 4.54 | – | 1.409", "2.58 | 5.39 | – | 2.612"]}, "host_crystal": {"primitive_cell_Å": ["0.0000 3.0398 0.0000", "-1.3888 0.0000 5.6410", "6.1283 -1.5199 0.0022"], "supercell_matrix": [[-2, -2, -1], [-4, 1, 0], [1, -1, -2]], "nearest_image_Å": 12.6, "means_over_directions_in_r²SCAN": {"optical_permittivity": 3.78, "static_permittivity": 11.0, "mean_longitudinal_optical_phonon_meV": 80}, "masses_of_one_band_and_valley_in_HSE06": {"electron": {"density_of_states": 0.27, "harmonic_mean": 0.27}, "hole": {"density_of_states": 3.7, "harmonic_mean": 3.6}}}, "notes_on_the_results": {"notes_with_values_in_HSE06_unless_they_name_another_method": ["This Al_Ga–Li_Ga(-1) lies 0.21 eV above the lowest that was found at that charge, which lies on site 1 of Ga's 2 kinds (4 O at a mean 1.84 Å in the crystal) and site 2 of Ga's 2 kinds (6 O at a mean 2.00 Å in the crystal). The level between the two charges' lowest states, which needs a change of site, is at 1.57 eV from the valence band's edge.", "In HSE06 the level stops moving along the line before it reaches the valence band. An excited state, which an extended curve may follow, or other motions could still take it there, so this doesn't show that holes are captured slowly.", "In HSE06 the carrier moves to other atoms on the way to the valence band, and the curves follow it. Its first orbital might still reach the band.", "In DD-r²SCAN the carrier changes its orbital on the defect between the minima. The curves keep to one orbital, so barriers beyond that change are less sure."]}, "run_times": ["HSE06 relaxation and search for lower electronic states in our DFT code, 4 runs (170 atoms): 21 to 44 s each on one H100.", "HSE06 in our DFT code: both charges' relaxations, the points of both curves, and the searches for lower electronic states (170 atoms): 216 s on one H100.", "HSE06 relaxation of the perfect supercell, and band edges in the primitive cell, in our DFT code (170 atoms): 19 s on one H200.", "HSE06 electron–phonon couplings with the band edges in our DFT code (170 atoms): 153 s on one H100.", "DD-r²SCAN in our DFT code: both charges' relaxations, the points of both curves, and the searches for lower electronic states (170 atoms): 273 s on one H100.", "DD-r²SCAN relaxation of the perfect supercell, and band edges in the primitive cell, in our DFT code (170 atoms): 17 s on one H200.", "HISS in our DFT code: both charges' relaxations, the points of both curves, and the searches for lower electronic states (170 atoms): 305 s on one H100.", "HISS relaxation of the perfect supercell, and band edges in the primitive cell, in our DFT code (170 atoms): 51 s on one H200.", "r²SCAN in our DFT code: both charges' relaxations, the points of both curves, and the searches for lower electronic states (170 atoms): 1,264 s on 32 vCPUs (AMD EPYC 9755).", "r²SCAN relaxation of the perfect supercell, and band edges in the primitive cell, in our DFT code (170 atoms): 20 s on 32 vCPUs (AMD EPYC)."]}